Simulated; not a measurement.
{"formula": "RbLiSiF6", "space_group": "P312", "property": "spin–orbit splittings at the band edges", "method": {"name": "r²SCAN with spin–orbit coupling", "program": "dft", "known_error": "In our tests on 11 semiconductors with no atom heavier than tellurium, r²SCAN's split-off energies were typically 5% under the measured ones (in Carrier and Wei, arXiv:cond-mat/0403409), while its gaps are usually too narrow, and its spin splittings have had only one test against measurement (Sakano et al., arXiv:1205.3005)."}, "notes": ["The bands, and so the gap, were made self-consistent with spin–orbit coupling, with no atom moved.", "Coordinates of k are in the reciprocal axes of the conventional cell.", "The remaining notes are on the crystal's structure and ground state.", "The gap of a halide in r²SCAN is typically 25 to 35% too narrow, by our tests."], "values": {"r²SCAN_gap_without_the_coupling_eV": 8.0, "r²SCAN_gap_with_the_coupling_eV": 7.99, "valence_top_at": "near k = (0.33, 0.33, 0.42)", "conduction_bottom_at": "Γ", "valence_spin_splitting_meV": 2, "conduction_spin_splitting_meV": 0, "conduction_spin_splitting_coefficient_α_eV_Å": "under 0.05"}, "structure": {"cell": {"a": 5.017, "c": 6.01}, "sites": [["Rb", "1a", 0, 0, 0], ["Li", "1d", "1/3", "2/3", 0.5], ["Si", "1f", "2/3", "1/3", 0.5], ["F", "6l", 0.3993, 0.0479, 0.6624]], "relaxed_in": "r²SCAN", "starting_structure": "a calculated one from the Alexandria database"}, "ground_state": {"method": "r²SCAN", "program": "dft", "energy_above_hull_meV_per_atom": 17, "magnetic_order": "none"}, "notes_on_the_results": {"notes": ["Without the coupling, neither edge is a threefold level that lies clear of the other bands, so no split-off energy is given.", "Spins at the valence edge: the band's two branches lie 2.4 meV apart. The edge is a valley away from the k-points at which time reversal makes them meet, so it has no linear coefficient.", "Spins at the conduction edge: the band's two branches lie within 1 meV of each other. Near Γ they have no splitting that is linear in k, or one with a coefficient under 0.05 eV Å."]}, "run_times": {"this_property": ["r²SCAN+SOC single point with band energies (9 atoms, 81 k-points, with a search for the band edges over many further k-points): 14 s on 16 vCPUs (Intel Xeon)."]}}